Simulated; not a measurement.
{"material": "amorphous Ta₉₄Te₆ oxide", "family": "optical oxide films and glasses", "design": {"base": "Ta", "second": "Te", "second_percent": 6, "third": null, "third_percent": 0, "fourth": null, "fourth_percent": 0}, "nominal_atomic_percent": {"O": 71.18, "Ta": 27.09, "Te": 1.73}, "method": "The learned potential PET-MAD-S 1.6 cooled 6 melts of about 98 atoms (starting temperature 4000 to 4500 K) at 89 to 99 K/ps, with its pressure corrected to DFT's, to 45% of their starting temperature, and then to 300 K in a few ps. r²SCAN+rVV10 then relaxed each glass's atoms and volume at 0 K. Springs kept the hot anions from pairing. So fast a quench leaves more disorder than a real glass has, and the composition may really crystallise or unmix. VASP then calculated the cells in r²SCAN+rVV10 at one k-point, without spin. A cell counts as relaxed if no force is over 0.15 eV/Å. A learned potential proposes how the ions follow a strain or a field, and directions in which it slides are pinned. That can leave one cell's modulus a fifth too high. The moduli are Voigt's averages, an upper bound. Neighbours are counted within 1.32 times the cation's usual distance to its three nearest anions, and their means are over the cations. The mean bond length averages each kind of bond's median. The formation energy is from the elements' crystals and molecules, whose runs had their own cutoff and k-meshes, with no correction. The electrons' responses are plain r²SCAN's. The spectrum is of independent electrons on a finer mesh, with the empty bands raised by HSE06's shift. Tauc's line is fitted where α is 30,000 to 200,000 per cm, and no gap is given where it ends well below the cells' lowest transitions. The index is at 633 nm, from ε∞ in a finite field, with that spectrum's dispersion.", "check_against_measurements": {"summary": "Against measurements on dense films and bulk glasses of oxides and oxynitrides, this method's mean error, and its root-mean-square error in a change, were: density 1% low and 5% (45 cases); Young's modulus 18% low and 21% (29 cases); index 1% high and 3% (34 cases); dielectric constant κ 3% low and 37% (76 cases); Tauc gap 13% low and 23% (31 cases, and 1 with no value). Over amorphous materials of all sorts, they were 1% high and 2% for 50 bond lengths, and 1% high and 13% for 53 coordination numbers. No formation energy or thermal conductivity was compared.", "properties": {"density": {"bar": "met", "least_change_taken_as_resolved": "12%"}, "Young's modulus": {"bar": "missed, with an error in a change of 21% (23% among films), against a bar of 11% and 64% for predicting no change", "least_change_taken_as_resolved": "26%"}, "refractive index": {"bar": "missed, with an error in a change of 4.1% among films, against a bar of 3.5% and 19% for predicting no change", "least_change_taken_as_resolved": "7%"}, "dielectric constant κ": {"bar": "missed, with an error in a change of 37% (45% among films), against a bar of 15% and 90% for predicting no change", "least_change_taken_as_resolved": "57%"}, "Tauc gap": {"bar": "missed, with an error in a change of 23%, against a bar of 9% and 39% for predicting no change", "least_change_taken_as_resolved": "26%"}, "mean bond length": {"bar": "missed, with an error in a change of 2.7% among films, against a bar of 2% and 22% for predicting no change", "least_change_taken_as_resolved": "4%"}, "mean coordination number": {"bar": "missed, with an error in a change of 13% (15% among films), against a bar of 10% and 69% for predicting no change", "least_change_taken_as_resolved": "17%"}}}, "density_g_per_cm3": {"mean": 7.326, "standard_error": 0.066, "cells": 6}, "youngs_modulus_gpa": {"mean": 83.235, "standard_error": 6.218, "cells": 6}, "refractive_index": {"mean": 2.101, "standard_error": 0.002, "cells": 4}, "static_dielectric_constant": {"mean": 19.629, "standard_error": 0.462, "cells": 4}, "tauc_gap_ev": {"mean": 4.577, "standard_error": 0.058, "cells": 4}, "mean_coordination": {"mean": 5.476, "standard_error": 0.04, "cells": 6}, "mean_bond_length_angstrom": {"mean": 1.95, "standard_error": 0.003, "cells": 6}, "formation_energy_ev_per_atom": {"mean": -2.921, "standard_error": 0.013, "cells": 6}, "reuss_lower_bound_on_youngs_modulus_gpa": 67.009, "neighbours": {"O": {"Ta": {"number": 2.129, "median_distance_angstrom": 1.951}, "Te": {"number": 0.088, "median_distance_angstrom": 1.916}}, "Ta": {"O": {"number": 5.588, "median_distance_angstrom": 1.951}}, "Te": {"O": {"number": 3.7, "median_distance_angstrom": 1.916}}}, "spectrum": {"note": "Near and below the gap it includes the defect states that so fast a quench leaves.", "photon_energy_ev": [3.6, 4.1, 4.6, 5.1, 5.6, 6.1, 6.6, 7.1, 7.6], "epsilon_2": [0.0, 0.0, 0.064, 0.738, 2.83, 4.89, 5.698, 5.76, 5.17]}, "notes_on_the_results": {"remarks": ["HSE06's highest filled and lowest empty levels at Γ, which may be a defect's, lie 4.70, 4.59, 4.54, 4.44 eV apart in the cells. It puts the six levels on each side of the gap 1.03 eV further apart, on average, than r²SCAN does.", "Tauc's line is fitted to the cells' mean r²SCAN spectrum of independent electrons, raised by that much, where α is 30,000 to 200,000 cm⁻¹. α first reaches 10,000 cm⁻¹ at 4.70 eV and 100,000 cm⁻¹ at 5.20 eV.", "The cells' own indices are 2.104, 2.097, 2.098, 2.104, and those cells' mean density is 7.289 g/cm³."]}, "run_times": ["melt and quench on the learned potential PET-MAD-S 1.6 (with VASP's single points, to correct its pressure), 6 runs (97 to 101 atoms): 4,918 to 5,365 s each on 4 vCPUs (Intel Xeon).", "r²SCAN+rVV10 relaxation in VASP, 6 runs (97 to 101 atoms): 374 to 3,073 s each on 16 vCPUs (AMD EPYC, Intel Xeon).", "r²SCAN response to a field in VASP, 4 runs (97 to 101 atoms): 1,515 to 3,553 s each on 16 vCPUs (AMD EPYC, Intel Xeon).", "r²SCAN response to a field in VASP (again, by damped steps, as the Born charges had missed their sum rule) (97 atoms): 3,094 s on 16 vCPUs (AMD EPYC).", "r²SCAN+rVV10 force constants in VASP, 4 runs (97 to 101 atoms): 616 to 845 s each on 16 vCPUs (AMD EPYC, Intel Xeon).", "r²SCAN+rVV10 elastic constants in VASP, 6 runs (97 to 101 atoms): 1,151 to 1,505 s each on 16 vCPUs (AMD EPYC).", "HSE06 levels in VASP, 4 runs (97 to 101 atoms): 242 to 378 s each on 16 vCPUs (AMD EPYC, Intel Xeon).", "r²SCAN optical spectrum in VASP, 4 runs (97 to 101 atoms): 435 to 1,385 s each on 16 vCPUs (AMD EPYC, Intel Xeon)."]}